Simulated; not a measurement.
{"formula": "KCu3F9", "space_group": "Amm2", "property": "relaxed structure and formation energy", "method": {"name": "r²SCAN", "program": "dft", "known_error": "On oxides and halides in our tests, it missed measured formation enthalpies by 0.07 eV per atom and volumes by 1% on average. Its competing phases and elements may have used any of our builds. Put on one zero, their energies agreed within 0.13 meV per atom in nine of ten, but about one magnetic run in fifty ended in another state."}, "notes": ["A learned potential took the relaxation's first steps, and DFT finished it. No distortion of lower symmetry was looked for, except any that an order of spins or orbitals brings, so the crystal may be unstable against one.", "The hull is built from a list of measured and predicted phases of these elements, in the same method. Most of those were relaxed by a learned potential and then loosely by DFT, which in a few left the potential's cell as it was.", "In our tests the cohesive energies of 22 transition metals missed by 0.4 eV per atom on average, and a compound carries its elements' errors in proportion.", "The states at the Fermi level are averaged over about 0.1 eV.", "A label such as Cu1 counts that element's sites, in the structure's order.", "The formation energy is relative to bcc K, fcc Cu and F₂ molecules.", "A non-collinear magnetic order, of which none was calculated, may be lower.", "Without a U, r²SCAN can turn an insulating oxide or halide with moments into a metal.", "r²SCAN can give a metal moments that are too large, or that the real one lacks, and can choose the wrong order."], "structure": {"cell": {"a": 3.851, "b": 12.457, "c": 7.205}, "sites": [["K", "2a", 0, 0, 0], ["Cu", "2b", 0.5, 0, 0.44], ["Cu", "4e", 0.5, 0.2497, 0.6892], ["F", "2a", 0, 0, 0.4302], ["F", "4d", 0, 0.2472, 0.1886], ["F", "4e", 0.5, 0.0993, 0.2365], ["F", "4e", 0.5, 0.1023, 0.6312], ["F", "4e", 0.5, 0.2032, 0.9384]], "relaxed_in": "r²SCAN", "before_relaxation": {"source": "a calculated one from the Alexandria database", "space_group": "P6/mmm", "cell": {"a": 7.343, "c": 3.834}, "sites": [["K", "1a", 0, 0, 0], ["Cu", "3g", 0.5, 0, 0.5], ["F", "3f", 0.5, 0, 0], ["F", "6m", 0.2028, 0.4056, 0.5]]}}, "values": {"formation_energy_eV_per_atom": -1.964, "energy_above_hull_meV_per_atom": 1, "cohesive_energy_eV_per_atom": 3.54, "band_gap_eV": 0.0, "states_at_fermi_level_per_eV_per_atom": 0.07, "unenhanced_sommerfeld_coefficient_mJ_per_K2_per_mol_of_atoms": 0.18, "density_g_per_cm3": 3.85, "volume_Å3_per_atom": 13.29, "magnetic_order": "antiferromagnetic", "kind_of_order_is_decided_in_this_method": true, "net_moment_μB_per_formula_unit": 0.0, "dimensions_of_bonding": 3, "is_polar": true, "nearest_neighbours_Å": {"Cu–F": 1.88, "K–F": 2.85}, "neighbours": {"K": "11 F at 2.85 to 3.37 Å [4 more F at 3.52 Å]", "Cu1 and Cu2": "6 F at 1.88 to 1.93 Å [CuF₆ octahedron, angles 80 to 98°]", "F1 and F2": "2 Cu at 1.93 Å (176 to 178° apart) and 1 K at 3.10 to 3.37 Å", "F3": "2 Cu at 1.91 and 1.92 Å (140° apart) and 2 K at 2.85 Å", "F4": "2 Cu at 1.88 Å (146° apart)", "F5": "2 Cu at 1.89 and 1.90 Å (144° apart) and 2 K at 3.21 Å"}, "shortest_distances_of_other_pairs_Å": {"Cu–Cu": 3.59, "K–Cu": 3.71, "K–K": 3.85}, "lowest_mixture_of_other_formulas": [{"formula": "K3Cu5F15", "space_group": "P4/mbm", "share_of_atoms": 0.59, "formation_energy_eV_per_atom": -2.174, "structure_is_by_analogy": true}, {"formula": "CuF3", "space_group": "R-3c", "share_of_atoms": 0.41, "formation_energy_eV_per_atom": -1.662, "structure_is_from": "our own calculations"}], "energy_above_that_mixture_meV_per_atom": 1}, "notes_on_the_results": {"notes": ["The crystal's relaxation began in space group P6/mmm with 13 atoms in the primitive cell, and didn't keep that symmetry.", "Through its 6 F, each Cu shares corners with 6 Cu (Cu–F–Cu 140 to 178°). That count leaves out K.", "No other structure of this formula was found to lie lower."]}, "run_times": {"relaxation_and_ground_state": ["The learned potential PET-MAD, first guess at the structure, which DFT may not use (13 atoms): 9 s on 4 vCPUs (Intel Xeon).", "r²SCAN single point, 5 runs: from 12 s (13 atoms, 128 k-points, light settings) to 27 s (26 atoms, 4×4×4 k-mesh, spin-polarised, light settings) on 4 vCPUs (Intel Xeon), summing to 93 s.", "r²SCAN single point, 8 runs (26 atoms, spin-polarised): from 13 s (64 k-points, light settings) to 56 s (336 k-points) on 16 vCPUs (Intel Xeon), summing to 3.5 min.", "r²SCAN relaxation, 8 runs (spin-polarised): from 12 s (13 atoms, 637 k-points, 2 steps) to 3.1 min (26 atoms, 135 k-points, 11 steps) on 16 vCPUs (Intel Xeon), summing to 8.1 min.", "r²SCAN single point with band energies (26 atoms, 336 k-points, bands at 147 k-points, spin-polarised): 3.5 min on 16 vCPUs (Intel Xeon).", "Together these used 4.1 vCPU-hours."]}}